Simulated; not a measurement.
{"formula": "SmRu4Sn6", "space_group": "I-42m", "property": "optical response and colour of a metal", "method": {"name": "r²SCAN", "program": "our DFT code", "known_error": "In our tests on 21 metals, its reflectance near 633 nm missed the measured one by 4 percentage points in the median, but by 19 to 28 in copper, TiN and AuAl₂, and in an earlier test by 38 in VN."}, "notes": ["The spectrum is that of independent particles, without local fields or spin–orbit coupling. The free electrons' damping isn't calculated, but taken as 0.1 eV. The transitions between bands are smeared by 0.1 eV, and their lifetimes, which would smooth peaks and dips, are left out.", "A reflectance is a flat surface's at normal incidence, and the colour is that of its mirror reflection in daylight. They and ε are means over polarisations. The film is free-standing and has that mean ε, and the sunlight is AM1.5G. The sphere is far smaller than the wavelength, and a value for a range is a mean over photon energy. The dip is the lowest clear local minimum from 390 to 750 nm, and its place is only rough.", "The 4f electrons of Sm are held in the core, so every transition from or to them is missing.", "The lowest plasmon is taken as the first energy at which ε₁ rises through zero with an ε₂ under 2, or under 5 if that zero is sharp. The strongest peak of energy loss can lie far higher. Over 8 eV ε₁ often grazes zero, so the plasmon can be many eV wide, and another zero could have counted. Its energy hasn't been tested against measurement.", "The remaining notes are on the crystal's structure and ground state.", "Sm is calculated as trivalent, with its 4f electrons held in the core, so their moment and levels are left out. Its PAW file is pslibrary's, regenerated with an added f projector that was set by agreement with VASP.", "The ground state's values with spin–orbit coupling are our DFT code's without it, plus the changes that VASP finds in r²SCAN, since our DFT code can't add it with our PAW files that hold 4f electrons in the core."], "values": {"unscreened_plasma_energy_of_free_electrons_eV": 1.47, "least_unscreened_plasma_energy_over_polarisations_eV": 1.36, "polarisation_of_plasmon_and_onset": "along c", "lowest_plasmon_eV": 15.53, "interband_onset_eV": null, "reflectance_percent": {"450 nm": 50, "550 nm": 47, "633 nm": 44, "650 nm": 45}, "permittivity_at_633_nm": {"ε1": 11, "ε2": 15}, "dip_in_reflectance": {"wavelength_nm": 610, "reflectance_percent": 43}, "interband_ε2": {"0.5 eV": 25, "0.75 eV": 11, "1 eV": 14, "1.25 eV": 18, "1.5 eV": 18, "2 eV": 15, "3 eV": 18, "5 eV": 11}, "colour_CIELAB": {"L*": 74, "a*": -1, "b*": -4, "C*": 4}, "sunlight_absorbed_by_an_opaque_piece_percent": 53, "daylight_through_a_10_nm_film_percent": 24, "width_of_hyperbolic_range_eV": 0.0, "absorption_of_a_small_sphere_in_water_um2_per_um3": {"400 to 700 nm": 9.4, "700 to 1350 nm": 3.5}, "mean_interband_ε2_from_800_to_2500_nm": 15}, "structure": {"cell": {"a": 6.886, "c": 9.797}, "sites": [["Sm", "2a", 0, 0, 0], ["Ru", "8i", 0.1728, 0.1728, 0.4219], ["Sn", "4c", 0, 0.5, 0], ["Sn", "8i", 0.1759, 0.1759, 0.7053]], "relaxed_in": "r²SCAN", "starting_structure": "a calculated one from the Materials Project"}, "ground_state": {"method": "r²SCAN", "program": "our DFT code", "energy_above_hull_meV_per_atom": 0, "magnetic_order_without_4f_moments": "none"}, "notes_on_the_results": {"notes": ["The free electrons' plasma energy is 1.47 eV (1.4 across c and 1.7 along c). The plasmon is given for light polarised along c, where the crystal conducts best. That polarisation's ε₁ first rises through zero at 0.14 eV, but with an ε₂ of 103 that is too damped to count as a plasmon. The lowest zero that is sharp, or has little loss, is the plasmon at 15.53 eV.", "Up to 8 eV, the mean ε₂ of the transitions between bands has a local peak of 21 at 2.7 eV. For light polarised along c, the ε₂ of the transitions between bands is already over 1 at 0.3 eV, the lowest energy that is looked at, so no onset is given. A clear window, in which it stays under 1 just above the plasmon, is looked for only where the plasmon lies under 5 eV.", "At 633 nm, depending on the polarisation, it reflects 43% across c and 46% along c, a contrast of 3 points.", "The absorption of a small sphere of it in water has no strong, clear peak between 0.5 and 5 eV, but rises to 45 μm² per μm³ by 5 eV. The sphere's plasmon needs ε₁ near −3.5 and a small ε₂.", "From 4.12 eV to 4.77 eV, ε₁ is negative for one polarisation and positive for another, and that is the widest of several such stretches. But to count as hyperbolic it has to be larger in size than ε₂ in both, and no such range is 0.05 eV wide. Within that stretch it comes nearest at 4.64 eV, where ε is −1.6 + 12i across c and 0.79 + 13i along c."]}, "run_times": {"this_property": ["Our DFT code, r²SCAN single point with independent-particle optics (11 atoms, 7×7×7 k-mesh, 92 empty bands): 51 min on 4 vCPUs (AMD EPYC)."]}}